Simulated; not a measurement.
{"formula": "ZnMnFe4O8", "space_group": "F-43m", "property": "band gap and magnetic moments under pressure", "method": {"name": "r²SCAN+U (U = 1.7 eV on Mn and 2.5 eV on Fe), from cells of slightly less and more volume with the shape and atoms relaxed, at 0 K", "program": "dft", "known_error": "In our tests of r²SCAN on nine mostly stiff crystals without moments, the gap's dE/d ln V was on average 1.0 eV from the measured one and its dE/dP 7 meV per GPa, though a soft crystal's error per GPa can be many times that, and those tests say nothing of a magnet's slopes."}, "notes": ["The remaining notes are on the crystal's structure and ground state.", "In our tests on oxides, the gap in r²SCAN with a U missed measured ones by 0.5 eV on average, and was about as often too wide as too narrow.", "r²SCAN+U can choose the wrong magnetic order, or give one to a crystal that really has none."], "values": {"gap_slope_with_pressure_meV_per_GPa": -17.8, "gap_slope_with_log_volume_eV": 3.18, "least_direct_gap_slope_with_log_volume_eV": 3.18, "log_moment_slope_with_log_volume": 0.11, "hydrostatic_bulk_modulus_GPa": 178}, "structure": {"cell": {"a": 8.492}, "sites": [["Zn", "4a", 0, 0, 0], ["Mn", "4c", 0.25, 0.25, 0.25], ["Fe", "16e", 0.6247, 0.6247, 0.6247], ["O", "16e", 0.3862, 0.3862, 0.3862], ["O", "16e", 0.8652, 0.8652, 0.8652]], "relaxed_in": "r²SCAN+U (U = 1.7 eV on Mn and 2.5 eV on Fe)", "starting_structure": "a calculated one from the Materials Project"}, "ground_state": {"method": "r²SCAN+U", "program": "dft", "energy_above_hull_meV_per_atom": 0, "band_gap_eV": 1.33, "magnetic_order": "ferrimagnetic"}, "notes_on_the_results": {"notes": ["With 2% less and more volume (steps of 0.02 in ln V), and the shape and atoms relaxed, in the same magnetic order, the pressure changes by +3.72 and −3.41 GPa, which is a bulk modulus of 178 GPa.", "The r²SCAN+U gap changes by −65 meV when squeezed and by +62 meV when stretched, so dE/d ln V is 3.18 eV and dE/dP is −17.8 meV per GPa.", "The gap stays direct, so the least direct gap has nearly the same slope.", "The integral of the spin density's size, which is 1.73 μB per atom, changes by −0.22% when squeezed and by +0.21% when stretched, so d ln m/d ln V is 0.11. The net moment doesn't change."]}, "run_times": {"this_property": ["r²SCAN+U relaxation in a fixed cell, 3 runs (14 atoms, 6×6×6 k-mesh, spin-polarised): from 11 s (2 steps) to 21 s (4 steps) on 16 vCPUs (AMD EPYC), summing to 51 s.", "r²SCAN+U single point with band energies, 3 runs (14 atoms, 6×6×6 k-mesh, bands at 23 k-points, spin-polarised): 23 to 25 s each on 4 vCPUs (AMD EPYC), summing to 73 s.", "Together these used 18 vCPU-minutes."]}}